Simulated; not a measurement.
{"material": "Pnma NiSi(001) on P4/mmm FePt(001)", "family": "joints between two conductors", "design": {"substrate": "FePt", "film": "NiSi", "fit": 1}, "method": "One abrupt interface between two stoichiometric slabs in vacuum, at 0 K, with the film strained to the substrate. Indices are on the axes of each space group's standard setting. Each crystal was relaxed beforehand in r²SCAN+rVV10 in VASP. The learned potential PET-MAD ranked its faces and endings, and with D3 chose the arrangement, and but for magnetic metals and some other magnets set the film's thinning and inner displacements and each slab's far face, which DFT holds as they are. r²SCAN+rVV10 in our DFT code (PAW, 480 eV, dipole correction) relaxed up to 6 Å on each side of the interface, and the same atoms of each slab alone, for up to three pairs of endings. The values are those of the pair with the highest work of separation less the cost of its two cuts, which is the potential's less what the bare slabs gain in DFT.", "check_against_measurements": {"summary": "The works were compared with published values for 30 pairs. The 6 pairs of solid elements, whose values rest on estimated surface energies, were 0.27 J/m² off (root mean square), but the 24 of a metal on a carbide, nitride or boride, mostly measured as liquid drops and then raised by 28% (the median by which the solid metals' calculated surface energies exceed their liquids' measured surface tensions), were 1.3 J/m² too high on average, and their differences hardly beat predicting none (1.15 against 1.26 J/m²). The work functions of 41 faces, nearly all of elements, were 0.31 eV off, and 0.11 eV too low on average. Works between other compounds, and the distance, are unchecked. About a fifth of the library was added after this comparison: most of its magnets, ordered alloys and semimetals, every crystal of over 24 atoms, and those with Pr, Nd or a noble gas.", "properties": {"work of separation": {"bar": "missed, with an error in a change of 1.18 J/m², against a bar of 0.45 and 1.44 for predicting no change", "least_change_taken_as_resolved": "1.45 J/m²"}, "contact potential": {"bar": "missed, with an error in a change of 0.41 eV, against a bar of 0.30 and 0.82 for predicting no change", "least_change_taken_as_resolved": "0.45 eV"}}}, "warnings": ["Nothing tests how far the two crystals would react in time, or whether this interface could be grown. Other faces, endings or oxygen contents can give very different values."], "substrate": {"formula": "FePt", "space_group": "P4/mmm", "lattice_lengths_A": [2.727, 2.727, 3.709], "face": "(001)", "cells_in_the_ending": 1, "outer_planes_before_relaxing": "Fe, Pt at 1.9 Å", "on_the_relaxed_bare_face": "each element's outermost atom lies at a depth of 0.0 Å for Fe and 1.8 Å for Pt", "bare_work_function_eV": 4.54}, "film": {"formula": "NiSi", "space_group": "Pnma", "lattice_lengths_A": [5.109, 3.329, 5.567], "face": "(001)", "cells_in_the_ending": 1, "outer_planes_before_relaxing": "Si, Ni at 0.6 Å, Ni at 1.3 Å, Si at 1.9 Å", "on_the_relaxed_bare_face": "each element's outermost atom lies at a depth of 0.0 Å for Si and 0.5 Å for Ni", "note": "The lattice lengths are the unstrained crystal's, and the bare levels the strained film's.", "bare_work_function_eV": 4.61}, "fit": "3 cells of NiSi(001) on 7 of FePt(001), with [1-10] along [120], in 52.1 Å² and 116 atoms; the film is strained by +4.7% and −2.5% in the plane and −0.5% along its normal", "values": {"work_of_separation_J_per_m2": 4.29, "shortest_distance_across_A": 2.3, "contact_potential_eV": 0.07}, "standard_errors": {}, "definitions": {"work_of_separation_J_per_m2": "The energy to part the interface into two relaxed slabs, with the film still strained.", "shortest_distance_across_A": "The shortest distance between an atom of the substrate and one of the film.", "contact_potential_eV": "The film's work function less the substrate's, on the bare faces that join."}, "search": ["the learned potential PET-MAD, with D3's dispersion, relaxed 32 placings of 2 pairs of endings, and has a work of separation of 5.59 J/m² for this one", "FePt ends, before relaxing and in one cell of its face, in Fe, Pt at 1.9 Å", "NiSi ends, before relaxing and in one cell of its face, in Si, Ni at 0.6 Å, Ni at 1.3 Å, Si at 1.9 Å", "the potential has no spin, and was given Cr in place of Fe", "in the search, ferromagnetic FePt kept its bulk's structure throughout"], "other_endings": [], "bonding": "shortest distance across 2.30 Å (Si–Fe, the film's atom first); contacts within 1.17 times their covalent radii and 0.7 Å of both atoms' shortest: Si–Fe 23.0 per nm² at 2.30–2.76 Å, Ni–Fe 25.0 per nm² at 2.38–2.89 Å", "structure": {"cell_A": [[2.727, 5.454, 0.0], [-8.182, 2.727, 0.0], [0.0, 0.0, 40.32]], "symbols": "Pt Fe Pt Fe Pt Fe Pt Fe Pt Fe Pt Fe Pt Fe Pt Fe Pt Fe Pt Fe Pt Fe Pt Fe Pt Fe Pt Fe Pt Fe Pt Fe Pt Fe Pt Fe Pt Fe Pt Fe Pt Fe Pt Fe Pt Fe Pt Fe Pt Fe Pt Fe Pt Fe Pt Fe Si Ni Ni Si Si Ni Ni Si Si Ni Ni Si Si Ni Ni Si Si Ni Ni Si Si Ni Ni Si Si Ni Ni Si Si Ni Ni Si Si Ni Ni Si Si Ni Ni Si Si Ni Ni Si Si Ni Ni Si Si Ni Ni Si Si Ni Ni Si Si Ni Ni Si", "substrate_atoms": 56, "positions_from_the_learned_potential_A": [[-4.09, 4.09, 6.69], [-5.45, 2.73, 8.55], [-4.09, 4.09, 10.4], [-5.45, 2.73, 12.26], [-4.09, 4.09, 14.11], [-5.45, 2.73, 15.97], [-4.09, 4.09, 17.82], [-5.45, 2.73, 19.68], [-4.09, 6.82, 6.69], [-5.45, 5.45, 8.55], [-4.09, 6.82, 10.4], [-5.45, 5.45, 12.26], [-4.09, 6.82, 14.11], [-5.45, 5.45, 15.97], [-4.09, 6.82, 17.82], [-5.45, 5.45, 19.68], [-1.36, 4.09, 6.69], [-2.73, 2.73, 8.55], [-1.36, 4.09, 10.4], [-2.73, 2.73, 12.26], [-1.36, 4.09, 14.11], [-2.73, 2.73, 15.97], [-1.36, 4.09, 17.82], [-2.73, 2.73, 19.68], [-4.09, 1.36, 6.69], [-2.73, 5.45, 8.55], [-4.09, 1.36, 10.4], [-2.73, 5.45, 12.26], [-4.09, 1.36, 14.11], [-2.73, 5.45, 15.97], [-4.09, 1.36, 17.82], [-2.73, 5.45, 19.68], [-6.82, 4.09, 6.69], [0.0, 0.0, 8.55], [-6.82, 4.09, 10.4], [0.0, 0.0, 12.26], [-6.82, 4.09, 14.11], [0.0, 0.0, 15.97], [-6.82, 4.09, 17.82], [0.0, 0.0, 19.68], [1.36, 4.09, 6.69], [-0.0, 2.73, 8.55], [1.36, 4.09, 10.4], [-0.0, 2.73, 12.26], [1.36, 4.09, 14.11], [-0.0, 2.73, 15.97], [1.36, 4.09, 17.82], [-0.0, 2.73, 19.68], [-1.36, 1.36, 6.69], [-0.0, 5.45, 8.55], [-1.36, 1.36, 10.4], [-0.0, 5.45, 12.26], [-1.36, 1.36, 14.11], [-0.0, 5.45, 15.97], [-1.36, 1.36, 17.82], [-0.0, 5.45, 19.68], [-5.29, 3.08, 33.63], [-3.08, 2.52, 33.19], [-0.75, 3.9, 32.51], [-3.08, 4.43, 32.02], [-3.81, 2.08, 31.05], [-6.15, 2.6, 30.49], [-3.86, 3.97, 29.81], [-1.51, 3.46, 29.2], [-5.34, 3.07, 28.33], [-2.99, 2.56, 27.74], [-0.72, 3.93, 27.04], [-3.07, 4.44, 26.44], [-3.73, 2.08, 25.54], [-6.08, 2.56, 24.99], [-3.89, 4.0, 24.29], [-1.58, 3.47, 23.75], [-5.32, 2.96, 22.81], [-3.0, 2.48, 22.4], [-1.29, 3.99, 21.44], [-3.93, 4.11, 21.1], [1.07, 3.08, 33.63], [-4.9, 5.25, 33.19], [-2.57, 6.63, 32.51], [-4.9, 7.16, 32.02], [-5.63, 4.81, 31.05], [0.21, 2.6, 30.49], [-5.68, 6.7, 29.81], [-3.33, 6.18, 29.2], [1.02, 3.07, 28.33], [-4.81, 5.29, 27.74], [-2.53, 6.65, 27.04], [-4.89, 7.17, 26.44], [-5.64, 4.85, 25.53], [0.2, 2.6, 24.92], [-5.82, 6.77, 24.32], [-3.38, 6.16, 23.62], [0.69, 3.13, 22.57], [-5.2, 5.34, 22.45], [-2.03, 6.53, 21.59], [-4.2, 6.91, 21.19], [-0.74, 5.81, 33.63], [1.47, 5.25, 33.19], [-7.11, 3.9, 32.51], [-1.26, 1.71, 32.02], [0.73, 4.81, 31.05], [-1.61, 5.32, 30.49], [-2.04, 1.25, 29.81], [0.31, 0.73, 29.2], [-0.8, 5.8, 28.33], [1.56, 5.29, 27.74], [-7.08, 3.93, 27.04], [-1.25, 1.71, 26.44], [0.73, 4.81, 25.63], [-1.59, 5.35, 24.98], [-1.91, 1.15, 24.3], [-7.78, 3.42, 23.68], [-0.37, 5.59, 22.71], [1.88, 4.99, 22.07], [-7.05, 3.89, 21.53], [-1.32, 1.52, 21.17]], "relaxed_positions_A": [[-4.09, 4.09, 6.69], [-5.45, 2.73, 8.55], [-4.09, 4.09, 10.4], [-5.45, 2.73, 12.26], [-4.09, 4.09, 14.11], [-5.52, 2.72, 15.98], [-4.09, 4.09, 17.81], [-5.32, 2.78, 19.76], [-4.09, 6.82, 6.69], [-5.45, 5.45, 8.55], [-4.09, 6.82, 10.4], [-5.45, 5.45, 12.26], [-4.09, 6.82, 14.11], [-5.46, 5.47, 15.99], [-4.12, 6.83, 17.96], [-5.56, 5.31, 19.78], [-1.36, 4.09, 6.69], [-2.73, 2.73, 8.55], [-1.36, 4.09, 10.4], [-2.73, 2.73, 12.26], [-1.36, 4.09, 14.11], [-2.74, 2.75, 15.94], [-1.34, 4.09, 17.76], [-2.71, 2.69, 19.64], [-4.09, 1.36, 6.69], [-2.73, 5.45, 8.55], [-4.09, 1.36, 10.4], [-2.73, 5.45, 12.26], [-4.09, 1.36, 14.11], [-2.78, 5.49, 15.97], [-4.09, 1.38, 17.78], [-2.62, 5.44, 19.49], [-6.82, 4.09, 6.69], [0.0, 0.0, 8.55], [-6.82, 4.09, 10.4], [0.0, 0.0, 12.26], [-6.82, 4.09, 14.11], [0.04, -0.02, 15.97], [-6.81, 4.09, 17.86], [-0.16, 0.1, 19.59], [1.36, 4.09, 6.69], [0.0, 2.73, 8.55], [1.36, 4.09, 10.4], [0.0, 2.73, 12.26], [1.36, 4.09, 14.11], [0.06, 2.71, 15.95], [1.36, 4.09, 17.87], [0.05, 2.76, 19.61], [-1.36, 1.36, 6.69], [0.0, 5.45, 8.55], [-1.36, 1.36, 10.4], [0.0, 5.45, 12.26], [-1.36, 1.36, 14.11], [0.03, 5.44, 15.95], [-1.38, 1.37, 17.75], [-0.07, 5.5, 19.78], [-5.36, 2.99, 33.66], [-3.15, 2.42, 33.23], [-0.82, 3.8, 32.55], [-3.14, 4.34, 32.05], [-3.88, 1.98, 31.09], [-6.22, 2.5, 30.52], [-3.92, 3.88, 29.85], [-1.57, 3.36, 29.24], [-5.41, 2.98, 28.37], [-3.05, 2.46, 27.78], [-0.78, 3.83, 27.08], [-3.14, 4.34, 26.48], [-3.82, 1.98, 25.57], [-6.15, 2.48, 25.0], [-3.97, 3.89, 24.31], [-1.66, 3.36, 23.74], [-5.35, 2.91, 22.75], [-3.08, 2.39, 22.32], [-1.21, 3.88, 21.48], [-3.57, 4.29, 21.23], [1.01, 2.99, 33.66], [-4.96, 5.15, 33.23], [-2.64, 6.53, 32.55], [-4.96, 7.06, 32.05], [-5.7, 4.71, 31.09], [0.15, 2.5, 30.52], [-5.74, 6.6, 29.85], [-3.39, 6.09, 29.24], [0.96, 2.98, 28.37], [-4.87, 5.19, 27.78], [-2.6, 6.55, 27.08], [-4.95, 7.07, 26.48], [-5.7, 4.73, 25.58], [0.14, 2.48, 24.95], [-5.83, 6.63, 24.34], [-3.46, 6.07, 23.68], [0.72, 3.04, 22.71], [-5.19, 5.3, 22.36], [-2.27, 6.36, 21.65], [-4.33, 6.97, 21.03], [-0.81, 5.71, 33.66], [1.4, 5.15, 33.23], [-7.18, 3.8, 32.55], [-1.33, 1.61, 32.05], [0.67, 4.71, 31.09], [-1.67, 5.23, 30.52], [-2.11, 1.15, 29.85], [0.24, 0.63, 29.24], [-0.86, 5.7, 28.37], [1.49, 5.19, 27.78], [-7.15, 3.83, 27.08], [-1.32, 1.61, 26.48], [0.68, 4.7, 25.63], [-1.66, 5.24, 25.0], [-2.0, 1.07, 24.32], [-7.84, 3.32, 23.67], [-0.51, 5.56, 22.76], [1.79, 4.95, 22.1], [-7.12, 3.84, 21.53], [-1.27, 1.54, 21.21]], "largest_force_eV_per_A": 0.045}, "run_times": ["structure search with the learned potential PET-MAD and D3 (116 atoms): 168 s on 16 vCPUs (AMD EPYC).", "r²SCAN+rVV10 relaxation of a slab in our DFT code, 3 runs (56 to 116 atoms): 80 to 3,420 s each on 16 vCPUs (Intel Xeon).", "r²SCAN+rVV10 single point of a slab in our DFT code (116 atoms): 630 s on 60 vCPUs (Intel Xeon).", "r²SCAN+rVV10 single point of a slab in our DFT code, 2 runs (56 to 60 atoms): 91 to 146 s each on 16 vCPUs (Intel Xeon)."]}